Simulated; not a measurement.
{"formula": "ZnWO4", "space_group": "P2/c", "property": "point defect", "of": {"defect": "Al on Zn's site"}, "method": {"name": "HSE06 supercell at one k-point, with the atoms held where r²SCAN left them after a search in PBEsol, and corrected for its size", "program": "VASP 6.6.1, with our DFT code for the band gap and the permittivities, and pydefect 0.10.1 for the correction", "known_error": "Twenty donors' levels were 0.13 eV from measured ones on average, but the eight deeper than 0.1 eV were 0.3 off and the worst 1.2."}, "notes": ["Charges from +1 to −1 were calculated, in a supercell of 96 atoms whose images lie 11.0 Å apart. There, at one mean-value k-point, away from Γ, VASP relaxed eight defect structures with PBEsol, and then, with r²SCAN, the best at each charge that the defect held. A relaxation stops, often at its first step in the second functional, once it is predicted to gain under 4 meV more in the first or 8 meV in the second, and that gain is counted. One that runs out of steps may have up to 50 meV left. The size correction (after Kumagai and Oba) uses a static permittivity of 14 to 22 by axis.", "Only the nearest neighbours are listed, so longer bonds may be left out.", "In such a compound of W, HSE06's gap may be too wide as well as too narrow, and the levels' depths err with it.", "The remaining notes are on the crystal's structure and ground state.", "In a wide-gap oxide of Ti, V, Nb, Ta, Mo or W, the gap in r²SCAN is typically 0 to 15% below the measured edge of absorption, by our tests."], "caution": "Some of these results are doubtful; see the notes after them.", "values": {"host_band_gap_eV": 4.39, "stable_charges": [1, 0], "further_charges_may_be_stable": true, "transition_levels": [{"charges": "+1/0", "above_valence_band_eV": 3.99, "below_conduction_band_eV": 0.39}]}, "structure": {"cell": {"a": 4.675, "b": 5.725, "c": 4.912, "beta": 90.56}, "sites": [["Zn", "2e", 0, 0.1795, 0.25], ["W", "2f", 0.5, 0.683, 0.25], ["O", "4g", 0.2438, 0.124, 0.5969], ["O", "4g", 0.2832, 0.394, 0.0635]], "relaxed_in": "r²SCAN", "starting_structure": "a measured one from the Crystallography Open Database"}, "ground_state": {"method": "r²SCAN", "program": "our DFT code", "energy_above_hull_meV_per_atom": 0, "magnetic_order": "none"}, "notes_on_the_results": {"notes": ["VASP then ran HSE06 on two of the defect's structures and on the perfect cell, with the atoms held. Those are the states that were stable in r²SCAN or might become so, and the hybrid hasn't tested any other charge. The valence-band top is the perfect cell's highest level, moved by r²SCAN's step from its k-point to the true top, and the gap of 4.4 eV is HSE06's by our DFT code. These values leave out spin–orbit coupling, which hardly changes the ground state's gap.", "As the Fermi level rises through the gap, the defect's charge goes from +1 to 0. (+1/0) lies 3.99 eV above the valence-band top and 0.39 eV below the conduction-band bottom. No negative state was found to be stable in the gap (but no starting structure put a second electron into the first one's distortion).", "Counting from the valence-band top, the study from r²SCAN's energies, in the same gap, has (+1/0) at 3.91 eV. That study's energy at a charge of 0 isn't plain r²SCAN's, whose self-interaction tends to spread a carrier. The trapped electron's energy is taken from its orbital, as calculated in the same structure without that carrier.", "At a charge of +1, it has 6 O at 1.91 to 2.03 Å, where Zn had 6 O at 2.03 to 2.21 Å. At a charge of 0, with one unpaired electron and 75% of the atoms' spin on one W, it has 6 O at 1.91 to 2.04 Å, where Zn had 6 O at 2.03 to 2.21 Å.", "With self-interaction taken out, the study in r²SCAN traps an electron 0.47 eV from the conduction-band bottom, at a charge of 0. Methods can differ by half an eV or more on such a carrier, even on one structure.", "At a charge of −1 the extra electrons spread widely from each of the search's usual starting structures that settled in PBEsol, whose conduction band lies too low. A DX centre isn't ruled out.", "The remaining notes are on the crystal's structure and ground state.", "Learned potentials relaxed some other structures of this formula and put them higher, and DFT didn't calculate them, so one may still be lower."]}, "run_times": {"this_property": ["Our DFT code, r²SCAN single point (12 atoms, 72 k-points): 9 s on 4 vCPUs (Intel Xeon Platinum 8259CL).", "Our DFT code, HSE06 single point with band energies (12 atoms, 48 k-points, bands at 5 k-points): 36 s on 16 vCPUs (AMD EPYC).", "Our DFT code, r²SCAN single point with band energies (12 atoms, 160 k-points, bands at 4 k-points): 10 s on 4 vCPUs (Intel Xeon 6975P-C).", "Our DFT code, r²SCAN DFPT Γ-point phonons, permittivity and Born charges with their ground state (12 atoms, 72 k-points, further k-points of its own for the field's response): 55 s on 4 vCPUs (Intel Xeon 6975P-C).", "pydefect, finite-size charge corrections, 16 runs: 2 to 4 s each on 4 vCPUs, summing to 43 s.", "Its runs, timed or not, include those on the perfect crystal, and the semilocal search for the defect's structures."]}}